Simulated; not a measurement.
{"title": "Rh dissolved in CoSi₂", "series": ["Guests in CoSi₂, between the sites", "Guests in CoSi₂, on the Co site", "Guests in CoSi₂, on the Si site", "Rh in silicides, between the sites", "Rh in silicides, on a metal's site", "Rh in silicides, on a non-metal's site"], "method": "Plane-wave PAW DFT in our DFT code, in a neutral periodic cell of the ideal crystal, of fixed size, at 0 K, with no zero-point energy or spin–orbit coupling. The learned potential PET-OMat-S 1.0 proposed starting structures, and gives none of the values. r²SCAN relaxed them with quicker settings: a 2×2×2 k-mesh, a smearing of 0.2 eV, coarser grids, larger cores for a host's late metals, and plane waves that fade out around 390 eV. r²SCAN's energies are single points at those structures, on a 5×5×5 mesh (interpolated from a coarser one) with that cutoff at 510 eV and a search for lower electronic and magnetic states, and are extrapolated from a smearing of 0.1 eV to none. PBEsol, RPBE and optB86b-vdW gave single points on the coarse mesh, with spin only where r²SCAN has moments and with those structures stretched to each one's own lattice, and take r²SCAN's correction for the mesh.", "definitions": "A solution energy is that of putting one guest atom in the crystal, and is positive where that costs energy. The guest comes from face-centred cubic Rh. A removed host atom goes to a reservoir at either of two limits. Each is where the host meets that pure element (hexagonal close-packed Co; diamond-cubic Si) or, if that comes first, where the other element's vacancies cost nothing. Each method has its own limits, which are named as in r²SCAN. These are outer bounds, which ignore antisites, the host's other compounds and any that the guest would form. A relaxation volume is by how much the defect would swell a free crystal, from the cell's pressure. The strain energy is roughly what that swelling would take off the solution energy, and hasn't been taken off. A route's highest saddle includes the making of any vacancy, and so is its activation energy in equilibrium, along its easiest direction. Routes and sites that aren't listed aren't compared, and may be lower.", "known_errors": "These solution energies haven't been checked against measurements. Interstitials' barriers in compounds haven't been checked against measurements. In compounds, activation energies were on average 51% off the measured ones, and 9 of 10 were too high. That misses our mark for the values. In tests, a final mesh 1.6 times as dense moved 9 solution energies by 0.03 eV on average (0.9% of their size, and 0.06 eV at most). Cells of twice the size moved 15 solution energies by 0.05 eV on average (1.4% of their size, and 0.19 eV at most). VASP in our DFT code's place moved 9 solution energies by 0.01 eV on average (0.3% of their size, and 0.03 eV at most).", "doubts": ["Some of these results are doubtful; see the notes after them."], "host": {"name": "CoSi₂", "structure": "fluorite", "space_group": "Fm-3m (225)", "r²SCAN lattice constants, Å": [5.316, 5.316, 5.316], "r²SCAN bulk modulus, GPa": 197, "supercell": "192 sites, at least 15.04 Å from their images", "formation energy, eV per atom": {"r²SCAN": -0.41, "PBEsol": -0.58, "RPBE": -0.41, "optB86b-vdW": -0.45}, "r²SCAN mean Bader charges, e": {"Co": -1.16, "Si": 0.58}, "r²SCAN chemical potentials, in eV from the pure elements'": {"Co-rich": {"Co": 0.0, "Si": -0.62}, "Si-rich": {"Co": -1.23, "Si": 0.0}}}, "sites": {"on the Co site": {"solution energy, eV": {"against pure Co": {"r²SCAN": -0.2, "PBEsol": 0.14, "RPBE": -0.04, "optB86b-vdW": 0.11}, "Co-rich": {"r²SCAN": -0.2, "PBEsol": 0.14, "RPBE": -0.04, "optB86b-vdW": 0.11}, "Si-rich": {"r²SCAN": -1.43, "PBEsol": -1.6, "RPBE": -1.28, "optB86b-vdW": -1.23}}, "agreement": "r²SCAN, PBEsol, RPBE and optB86b-vdW put its value against pure Co from -0.20 to 0.14 eV, a spread of 170% of r²SCAN's value, and differ on its sign.", "in r²SCAN": {"guest's nearest atoms' distances, Å": {"Si": [2.41, 2.41, 2.42, 2.42, 2.42, 2.42, 2.42, 2.42]}, "guest's Bader charge, e": -1.72, "guest's Bader volume, Å³": 19.3, "guest's moment, μB": 0.0, "relaxation volume, Å³": 6.8, "those distances in the perfect crystal, Å": {"Si": [2.3, 2.3, 2.3, 2.3, 2.3, 2.3, 2.3, 2.3]}, "guest's distance from the site, Å": 0.0, "largest move of a host atom, Å": 0.12, "strain energy of the fixed cell, eV": 0.01, "atoms around the guest (x y z from it, Å)": "Si 1.39 1.40 -1.39; Si 1.39 -1.39 -1.39; Si 1.39 -1.40 1.40; Si -1.40 1.40 -1.39; Si -1.40 -1.39 1.40; Si -1.40 1.39 1.40; Si 1.39 1.40 1.40; Si -1.40 -1.40 -1.39"}}, "on the Si site": {"solution energy, eV": {"against pure Si": {"r²SCAN": 0.75, "PBEsol": 0.96, "RPBE": 0.65, "optB86b-vdW": 0.75}, "Co-rich": {"r²SCAN": 0.13, "PBEsol": 0.09, "RPBE": 0.03, "optB86b-vdW": 0.08}, "Si-rich": {"r²SCAN": 0.75, "PBEsol": 0.96, "RPBE": 0.65, "optB86b-vdW": 0.75}}, "agreement": "r²SCAN, PBEsol, RPBE and optB86b-vdW put its value against pure Si from 0.65 to 0.96 eV, a spread of 41% of r²SCAN's value.", "in r²SCAN": {"guest's nearest atoms' distances, Å": {"Co": [2.33, 2.33, 2.33, 2.33], "Si": [2.68, 2.68, 2.68, 2.68, 2.68, 2.68]}, "guest's Bader charge, e": -0.32, "guest's Bader volume, Å³": 16.0, "guest's moment, μB": 0.0, "relaxation volume, Å³": 3.5, "those distances in the perfect crystal, Å": {"Co": [2.3, 2.3, 2.3, 2.3], "Si": [2.66, 2.66, 2.66, 2.66, 2.66, 2.66]}, "guest's distance from the site, Å": 0.0, "largest move of a host atom, Å": 0.03, "strain energy of the fixed cell, eV": 0.0, "atoms around the guest (x y z from it, Å)": "Co -1.35 1.34 1.34; Co 1.34 -1.35 1.34; Co 1.34 1.34 -1.35; Co -1.35 -1.35 -1.35; Si 2.68 0.00 0.00; Si 0.00 2.68 0.00; Si 0.00 0.00 -2.68; Si 0.00 0.00 2.68; Si 0.00 -2.68 0.00; Si -2.68 0.00 0.00"}}, "added, as an interstitial": {"solution energy, eV": {"r²SCAN": -0.81, "PBEsol": -0.81, "RPBE": -0.68, "optB86b-vdW": -0.58}, "agreement": "r²SCAN, PBEsol, RPBE and optB86b-vdW put it from -0.81 to -0.58 eV, a spread of 28% of r²SCAN's value.", "in r²SCAN": {"form": "The guest is on a site of Co, 0.08 Å from its centre. An atom of Co (2.6 Å from the guest) lies off the sites, 2.4 Å from an atom of Si.", "guest's nearest atoms' distances, Å": {"Si": [2.41, 2.41, 2.41, 2.41, 2.45, 2.45, 2.45, 2.45], "Co": [2.62]}, "guest's Bader charge, e": -1.69, "guest's Bader volume, Å³": 18.7, "guest's moment, μB": 0.0, "relaxation volume, Å³": 9.5, "atoms around the guest (x y z from it, Å)": "Si -1.26 -1.45 1.45; Si -1.26 1.45 -1.45; Si -1.26 1.45 1.45; Si -1.26 -1.45 -1.45; Si 1.48 -1.38 1.38; Si 1.48 1.38 -1.38; Si 1.48 -1.38 -1.38; Si 1.48 1.38 1.38; Co -2.62 0.00 0.00", "strain energy of the fixed cell, eV": 0.02}}}, "compared": {"Co-rich": {"lowest of these sites": {"r²SCAN": "interstitial", "PBEsol": "interstitial", "RPBE": "interstitial", "optB86b-vdW": "interstitial"}, "each route's highest saddle over the guest on its lowest site, eV": {"as an interstitial": {"r²SCAN": 2.64, "PBEsol": 2.62, "RPBE": 2.39, "optB86b-vdW": 2.47}, "by Co vacancies": {"r²SCAN": 5.12, "PBEsol": 5.64, "RPBE": 4.89, "optB86b-vdW": 5.08}, "by Si vacancies": {"r²SCAN": 3.84, "PBEsol": 3.92, "RPBE": 3.32, "optB86b-vdW": 3.58}}, "lowest of these routes": {"r²SCAN": "as an interstitial", "PBEsol": "as an interstitial", "RPBE": "as an interstitial", "optB86b-vdW": "as an interstitial"}}, "Si-rich": {"lowest of these sites": {"r²SCAN": "Co site", "PBEsol": "Co site", "RPBE": "Co site", "optB86b-vdW": "Co site"}, "each route's highest saddle over the guest on its lowest site, eV": {"as an interstitial": {"r²SCAN": 3.27, "PBEsol": 3.41, "RPBE": 2.99, "optB86b-vdW": 3.12}, "by Co vacancies": {"r²SCAN": 3.28, "PBEsol": 2.96, "RPBE": 3.01, "optB86b-vdW": 3.04}, "by Si vacancies": {"r²SCAN": 5.7, "PBEsol": 6.45, "RPBE": 5.15, "optB86b-vdW": 5.57}}, "lowest of these routes": {"r²SCAN": "as an interstitial", "PBEsol": "by Co vacancies", "RPBE": "as an interstitial", "optB86b-vdW": "by Co vacancies"}}}, "notes_on_the_results": {"doubts": ["The route by Co vacancies has doubts, which its own record lists.", "The route by Si vacancies has doubts, which its own record lists."]}, "run_times": ["r²SCAN relaxation of the perfect supercell, in our DFT code (192 atoms): 121 s on 16 vCPUs (AMD EPYC).", "r²SCAN single points at the full cutoff, on the fine mesh with a search for lower electronic states, and on the coarse mesh, in our DFT code, 6 runs (192 to 193 atoms): 898 to 2,764 s each on 32 vCPUs (AMD EPYC, AMD EPYC 9755, Intel Xeon).", "single points in PBEsol, RPBE, optB86b-vdW, in our DFT code, 3 runs (192 atoms): 211 to 368 s each on 8 vCPUs (AMD EPYC).", "relaxations of a reference crystal or molecule in each functional, in our DFT code, 8 runs (1 to 8 atoms): 6 to 29 s each on 8 vCPUs (AMD EPYC).", "a search for single sites' forms with the learned potential PET-OMat-S 1.0, which only proposes structures, 2 runs (192 atoms): 88 to 91 s each on 4 vCPUs (AMD EPYC).", "r²SCAN relaxations of one site, in our DFT code, 2 runs (192 atoms): 268 to 601 s each on 8 vCPUs (AMD EPYC, Intel Xeon).", "a search for forms and paths with the learned potential PET-OMat-S 1.0, which only proposes structures, 2 runs (193 atoms): 3,268 to 4,308 s each on 8 vCPUs (AMD EPYC, Intel Xeon).", "a stretch of the search for the lowest path, which is many r²SCAN relaxations and elastic bands, in our DFT code, 5 runs (193 atoms): 8 to 15,176 s each on 16 vCPUs (AMD EPYC, Intel Xeon).", "single points in PBEsol, RPBE, optB86b-vdW, in our DFT code (193 atoms): 61 s on one H100."]}